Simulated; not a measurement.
{"formula": "Cd3SiO5", "space_group": "P4/nmm", "property": "band gap under pressure", "method": {"name": "r²SCAN, from cells of slightly less and more volume with the shape and atoms relaxed, at 0 K", "program": "dft", "known_error": "In our tests of r²SCAN on nine mostly stiff crystals without moments, the gap's dE/d ln V was on average 1.0 eV from the measured one and its dE/dP 7 meV per GPa, though a soft crystal's error per GPa can be many times that."}, "notes": ["The remaining notes are on the crystal's structure and ground state.", "The gap of an oxide of Zn, Cd, In or tetravalent Sn in r²SCAN is often half the real one."], "values": {"gap_slope_with_pressure_meV_per_GPa": 20.0, "gap_slope_with_log_volume_eV": -2.79, "least_direct_gap_slope_with_log_volume_eV": -2.79, "hydrostatic_bulk_modulus_GPa": 139}, "structure": {"origin_choice": 2, "cell": {"a": 6.827, "c": 4.997}, "sites": [["Cd", "2c", 0.25, 0.25, 0.4647], ["Cd", "4d", 0, 0, 0], ["Si", "2b", 0.75, 0.25, 0.5], ["O", "2c", 0.25, 0.25, 0.8938], ["O", "8i", 0.25, 0.5607, 0.3008]], "relaxed_in": "r²SCAN", "starting_structure": "a calculated one from the Materials Project"}, "ground_state": {"method": "r²SCAN", "program": "dft", "energy_above_hull_meV_per_atom": 1, "band_gap_eV": 1.56, "magnetic_order": "none"}, "notes_on_the_results": {"notes": ["With 2% less and more volume (steps of 0.02 in ln V), and the shape and atoms relaxed, the pressure changes by +2.91 and −2.66 GPa, which is a bulk modulus of 139 GPa. Each 1% of volume changes a by 0.39% and c by 0.23%.", "The r²SCAN gap changes by +55 meV when squeezed and by −57 meV when stretched, so dE/d ln V is −2.79 eV and dE/dP is 20.0 meV per GPa.", "The gap stays direct, so the least direct gap has nearly the same slope."]}, "run_times": {"this_property": ["r²SCAN relaxation in a fixed cell, 5 runs (18 atoms, 160 k-points): from 8 s (1 step) to 14 s (4 steps) on 16 vCPUs (AMD EPYC), summing to 54 s.", "r²SCAN single point with band energies, 3 runs (18 atoms, 48 k-points, bands at 31 k-points): 17 to 19 s each on 4 vCPUs (AMD EPYC), summing to 54 s.", "Together these used 18 vCPU-minutes."]}}